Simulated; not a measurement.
{"title": "GaCH₃(g) + H* → GaH(CH₃)*, at a surface Ge atom on H-covered Ge(111)", "sort": "insertion in a surface bond", "process": "epitaxy on Ge from the vapour, or its doping, pretreatment or contamination", "equation": "GaCH₃(g) + H* → GaH(CH₃)*", "surface": "H-covered Ge(111): unreconstructed. Each dangling bond bears H. The site is a surface Ge atom. In the equation, * marks a group on the surface.", "molecules": ["monomethylgallium"], "series": [{"series": "insertion in a surface bond, as the reaction changes (crystal: Ge; face: (111); cover of the other sites: H; at a surface Ge atom)", "what_changes": "the reaction", "here": "GaCH₃(g) + H* → GaH(CH₃)*"}, {"series": "insertion in a surface bond, as the crystal changes (reaction: GaCH₃(g) + H* → GaH(CH₃)*; face: (111); cover of the other sites: H)", "what_changes": "the crystal", "here": "Ge, at a surface Ge atom"}, {"series": "insertion in a surface bond, as the face changes (reaction: GaCH₃(g) + H* → GaH(CH₃)*; crystal: Ge; cover of the other sites: H; at a surface Ge atom)", "what_changes": "the face", "here": "(111)"}], "method": {"slab": "The slab has 8 atomic layers, and was built at the bulk's r²SCAN+rVV10 lattice constants. Its lowest two layers are held, as is the underside's ending of H. The top's reconstruction and cover were chosen, and weren't tested against others. For this record DFT relaxed all but the 27 held atoms of the slab's 90 (Ge₇₂H₁₈), in a periodic cell of 12.00 by 12.00 Å at 120° (1.25 nm²) that is 30 Å high.", "dft": "Plane-wave PAW DFT in our DFT code, with a cutoff of 510 eV (around which the plane waves fade out), a 2×2 mesh of k-points shifted from Γ by 0.5 and 0.5 of a step, Gaussian smearing of 0.02 eV and a dipole correction. Each gas is one molecule in a box, at the same cutoff. Structures were converged on r²SCAN+rVV10's own forces, to 0.03 eV/Å unless a doubt says otherwise, by our optimiser, in which a learned potential only chooses the next point. Each energy is then a single point with a search for lower electronic states, magnetic ones included. The values in HSE06-D3(BJ), rev-vdW-DF2 and RPBE are such single points on r²SCAN+rVV10's structures, and not those methods' own minima or saddles. RPBE has no dispersion term, so can put a state that dispersion binds, as it does a large adsorbed molecule, far too high.", "search": "Paths were searched with the potential PET-MAD (PET-MAD-S 1.6, learned from r²SCAN without spin), with D3(BJ) added. From 1 choice of reacting atoms it relaxed 112 poses with the bonds half made, tried to climb from 19 of them to saddles, and drove the bonds from 10 other starts, and found 12 paths, repeats included. 3 of the lowest paths were then tried in DFT. The record gives one that runs downhill from the gas if there is one, and otherwise the lowest, preferring those without side reactions. Each saddle has a negative curvature in DFT, and was followed down on both sides. A lower path, or another reaction altogether, may exist. Any barrier between the gas and the path's start wasn't searched for in DFT.", "clusters": "A value “on a cluster” is the slab's in HSE06-D3(BJ), plus the named method's less HSE06-D3(BJ)'s on CH15GaGe5, which is cut from each structure around the reacting atoms, with H on its 10 cut bonds. A gas is its own cluster. Those runs are our DFT code's, all-electron and scalar-relativistic, with the functionals in x2c-TZVPPall with added diffuse functions, and with no counterpoise correction. CCSD(T) is on restricted Hartree–Fock orbitals, with a frozen core and frozen natural orbitals, in x2c-TZVPPall, and MP2 adds the step to x2c-QZVPPall with diffuse functions, without extrapolating. Whatever the cluster leaves out, such as most of a molecule's binding by dispersion, stays the hybrid's. As a test of the cut, the change from r²SCAN+rVV10 to HSE06-D3(BJ) in the barrier differs by 0.06 eV between cluster and slab, or 13% of that value.", "zero_point_terms": "They are harmonic, from the vibrations of 10 atoms at and around the reacting bonds, with all the others held. Each is for r²SCAN+rVV10's own states, and needn't suit a method whose value is between others.", "warnings": "The optimiser's points go through the program's interface for dynamics, which can warn of a trajectory's energy whenever the search jumps to an unrelated structure. A real change of electronic state at a given structure shows against its single point, and is then listed as a doubt."}, "known_errors": ["This sort of step hasn't been checked against measurements. Where 17 of our saddles' energies from the gas were set against experiments, mostly for small molecules on silicon and metals, r²SCAN+rVV10 was off by 0.38 eV on average (70% of their mean size), and too low in 16. On the same structures the error was 0.30 eV (55%) in rev-vdW-DF2, 0.28 eV (51%) in RPBE.", "In 94 random steps of this kind, a second search with two to four times the tries found a path more than 0.1 eV lower, or one with no barrier, in 6, where barriers averaged 1.0 eV. Six slower ones hadn't ended, and neither search can find a mechanism that wasn't among its routes.", "On our structures, mostly of non-metals, VASP's single points repeated 133 of r²SCAN+rVV10's barriers to 0.008 eV on average (1% of their mean size), and 159 reaction energies to 0.012 eV (1%). A finer k-mesh moved such values by under 0.01 eV on average (under 1%), and by 0.17 eV at most.", "Energies are electronic ones, extrapolated to no smearing, with no zero-point, thermal or entropy terms and no spin–orbit coupling. They hold for this slab and coverage, and the slab's size wasn't varied for this case."], "reacting_bonds": {"site_and_mechanism": "the Ga atom enters the Ge–H bond", "bonds_to_form": ["Ga91–Ge5", "Ga91–H89"], "bonds_to_break": ["Ge5–H89"]}, "outcome": "One saddle was found on the path.", "values": [{"quantity": "barrier", "definition": "The energy of the saddle less that of the path's start.", "eV": {"r²SCAN+rVV10": 0.44, "CCSD(T) on a cluster": 0.91, "HSE06-D3(BJ)": 0.67, "rev-vdW-DF2": 0.35, "RPBE": 0.36, "ωB97M-V on a cluster": 1.11}, "agreement": "The slab's 3 methods with dispersion span 0.32 eV, or 73% of r²SCAN+rVV10's value.", "zero_point_term_to_add_eV": {"r²SCAN+rVV10": -0.03}}, {"quantity": "saddle's energy from the gas", "definition": "The energy of the saddle less that of the reactants apart. It's negative where the saddle lies below the gas's level.", "eV": {"r²SCAN+rVV10": 0.12, "CCSD(T) on a cluster": 0.55, "HSE06-D3(BJ)": 0.19, "rev-vdW-DF2": 0.11, "RPBE": 0.61, "ωB97M-V on a cluster": 0.74}, "agreement": "The slab's 3 methods with dispersion agree on the sign, and span 0.08 eV, or 67% of r²SCAN+rVV10's value. RPBE, without dispersion, has the same sign as r²SCAN+rVV10.", "zero_point_term_to_add_eV": {"r²SCAN+rVV10": 0.0}}, {"quantity": "reverse barrier", "definition": "The energy of the saddle less that of the path's end.", "eV": {"r²SCAN+rVV10": 1.64, "CCSD(T) on a cluster": 1.95, "HSE06-D3(BJ)": 1.73, "rev-vdW-DF2": 1.34, "RPBE": 1.47, "ωB97M-V on a cluster": 2.1}, "agreement": "The slab's 3 methods with dispersion span 0.39 eV, or 24% of r²SCAN+rVV10's value.", "zero_point_term_to_add_eV": {"r²SCAN+rVV10": -0.07}}, {"quantity": "largest rise", "definition": "Each method's own largest rise from one state to a later one, between the reactants and the products, among the states that it calculated. In r²SCAN+rVV10 it's from the path's start to the saddle.", "eV": {"r²SCAN+rVV10": 0.44, "CCSD(T) on a cluster": 0.91, "HSE06-D3(BJ)": 0.67, "rev-vdW-DF2": 0.35, "RPBE": 0.61, "ωB97M-V on a cluster": 1.11}, "agreement": "The slab's 3 methods with dispersion span 0.32 eV, or 73% of r²SCAN+rVV10's value.", "zero_point_term_to_add_eV": {"r²SCAN+rVV10": -0.03}}, {"quantity": "adsorption energy", "definition": "The energy of the path's start less that of the reactants apart. It's negative where the gas binds, before it reacts. Only places near the reacting sites were searched.", "eV": {"r²SCAN+rVV10": -0.32, "CCSD(T) on a cluster": -0.37, "HSE06-D3(BJ)": -0.49, "rev-vdW-DF2": -0.24, "RPBE": 0.25, "ωB97M-V on a cluster": -0.37}, "agreement": "The slab's 3 methods with dispersion agree on the sign, and span 0.25 eV, or 78% of r²SCAN+rVV10's value. RPBE, without dispersion, has the opposite sign to r²SCAN+rVV10.", "zero_point_term_to_add_eV": {"r²SCAN+rVV10": 0.03}}, {"quantity": "reaction energy", "definition": "The energy of the path's end less that of the reactants apart. It's negative where the step releases energy. The product is the minimum in which this path ends, and may not be the lowest.", "eV": {"r²SCAN+rVV10": -1.52, "CCSD(T) on a cluster": -1.4, "HSE06-D3(BJ)": -1.55, "rev-vdW-DF2": -1.23, "RPBE": -0.86, "ωB97M-V on a cluster": -1.36}, "agreement": "The slab's 3 methods with dispersion agree on the sign, and span 0.32 eV, or 21% of r²SCAN+rVV10's value. RPBE, without dispersion, has the same sign as r²SCAN+rVV10.", "zero_point_term_to_add_eV": {"r²SCAN+rVV10": 0.07}}], "rate_constants": {"about": "log₁₀ of rates in s⁻¹ over one saddle at one site, by harmonic transition-state theory. Each takes its method's energies, and r²SCAN+rVV10's quantum vibrations of the atoms that the zero-point terms cover, with those under 50 cm⁻¹ raised to that. The spread is that of the methods with dispersion. It isn't the whole error, since tunnelling, other paths, anharmonic motion and the other atoms' entropy are left out. None is given where a barrier is too low for the theory, or from a molecule that the method binds by under 3kT. They haven't been checked against measurements, and aren't rates of growth or etching.", "tables": [{"of": "From the gas over the saddle. It's for a free site and an ideal gas at 1 Torr, and holds while adsorbed molecules mostly desorb again. None is given where they would mostly fill the site.", "rates": [{"celsius": 300, "log10_per_second": {"r²SCAN+rVV10": 0.6, "CCSD(T) on a cluster": -3.2, "HSE06-D3(BJ)": 0.0, "rev-vdW-DF2": 0.6, "RPBE": -3.7, "ωB97M-V on a cluster": -4.9}, "spread_in_decades": 5.5}, {"celsius": 400, "log10_per_second": {"r²SCAN+rVV10": 0.9, "CCSD(T) on a cluster": -2.3, "HSE06-D3(BJ)": 0.4, "rev-vdW-DF2": 0.9, "RPBE": -2.8, "ωB97M-V on a cluster": -3.8}, "spread_in_decades": 4.7}, {"celsius": 500, "log10_per_second": {"r²SCAN+rVV10": 1.1, "CCSD(T) on a cluster": -1.7, "HSE06-D3(BJ)": 0.6, "rev-vdW-DF2": 1.1, "RPBE": -2.1, "ωB97M-V on a cluster": -3.0}, "spread_in_decades": 4.1}]}, {"of": "From the path's start over the saddle. The molecule can desorb instead, so this doesn't rank gases by how readily they react.", "rates": [{"celsius": 300, "log10_per_second": {"r²SCAN+rVV10": 8.3, "CCSD(T) on a cluster": 4.1, "HSE06-D3(BJ)": 6.2, "rev-vdW-DF2": 9.1, "RPBE": null, "ωB97M-V on a cluster": 2.4}, "spread_in_decades": 6.7}, {"celsius": 400, "log10_per_second": {"r²SCAN+rVV10": 8.8, "CCSD(T) on a cluster": 5.3, "HSE06-D3(BJ)": 7.1, "rev-vdW-DF2": 9.5, "RPBE": null, "ωB97M-V on a cluster": 3.8}, "spread_in_decades": 5.7}, {"celsius": 500, "log10_per_second": {"r²SCAN+rVV10": 9.2, "CCSD(T) on a cluster": 6.1, "HSE06-D3(BJ)": 7.7, "rev-vdW-DF2": 9.8, "RPBE": null, "ωB97M-V on a cluster": 4.9}, "spread_in_decades": 4.9}]}, {"of": "Backwards from the path's end over the saddle.", "rates": [{"celsius": 300, "log10_per_second": {"r²SCAN+rVV10": -1.3, "CCSD(T) on a cluster": -4.1, "HSE06-D3(BJ)": -2.2, "rev-vdW-DF2": 1.2, "RPBE": 0.1, "ωB97M-V on a cluster": -5.4}, "spread_in_decades": 6.6}, {"celsius": 400, "log10_per_second": {"r²SCAN+rVV10": 0.7, "CCSD(T) on a cluster": -1.6, "HSE06-D3(BJ)": 0.0, "rev-vdW-DF2": 2.9, "RPBE": 2.0, "ωB97M-V on a cluster": -2.7}, "spread_in_decades": 5.6}, {"celsius": 500, "log10_per_second": {"r²SCAN+rVV10": 2.3, "CCSD(T) on a cluster": 0.3, "HSE06-D3(BJ)": 1.7, "rev-vdW-DF2": 4.2, "RPBE": 3.4, "ωB97M-V on a cluster": -0.7}, "spread_in_decades": 4.9}]}]}, "states": {"about": "All of these are r²SCAN+rVV10's, unless a key names another method. An atom's number is its place in the cell, and a bonded neighbour is any atom within about 1.3 times the sum of the covalent radii, which at a saddle can be a mere contact. Energies count from the surface before the step, with any arriving gas far away. An imaginary wavenumber is from DFT's curvature along a direction that the optimiser's model gave, so its size is a lower limit. Stiff vibrations are the harmonic ones above 1300 cm⁻¹, of the atoms around the reacting bonds alone. Bader's charges are left out where their basins were doubtful, and on a slab with covalent bonds between like atoms, where their signs can mislead. Löwdin's are on another scale, and are too positive by the electrons that their orbitals miss, as their mean shows. A slab's gap and edges are those of the whole thin slab at its k-points, surface states and underside included, so they aren't the material's own. Those points omit Γ, so they can overstate even the slab's gap, and serve only to compare states. Where a molecule has no bound empty level, its LUMO is a state of its box. The dipole is the whole cell's, and is positive where its positive end is on top.", "in_order": [{"state": "the surface before the step", "is": "a minimum", "lengths_Å": {"Ge5–H89": 1.54}, "stiff_vibrations_per_cm": [2036], "bonded_neighbours_Å": {"Ge5": "H89 1.54, Ge14 2.44, Ge18 2.44, Ge17 2.44", "H89": "Ge5 1.54"}, "loewdin_charges_e": {"Ge5": 0.1, "H89": -0.02, "mean of all atoms": 0.03}, "gap_eV": {"r²SCAN+rVV10": 1.32, "HSE06-D3(BJ)": 1.65}, "band_edges_from_the_vacuum_eV": {"r²SCAN+rVV10": {"highest_filled": -4.62, "lowest_empty": -3.3}, "HSE06-D3(BJ)": {"highest_filled": -4.78, "lowest_empty": -3.13}}, "dipole_e_Å": 0.01}, {"state": "the arriving gas", "is": "a molecule of GaCH₃", "stiff_vibrations_per_cm": [1423, 1423, 2990, 3071, 3072], "bonded_neighbours_Å": {"Ga91": "C92 2.02"}, "loewdin_charges_e": {"Ga91": 0.39, "mean of all atoms": 0.03}, "homo_lumo_gap_eV": {"r²SCAN+rVV10": 3.1, "HSE06-D3(BJ)": 3.63}}, {"state": "the path's start", "is": "a minimum", "energy_eV": -0.32, "lengths_Å": {"Ga91–Ge5": 3.3, "Ga91–H89": 2.46, "Ge5–H89": 1.55}, "stiff_vibrations_per_cm": [1429, 1430, 1963, 3007, 3081, 3099], "bonded_neighbours_Å": {"Ge5": "H89 1.55, Ge14 2.44, Ge17 2.44, Ge18 2.45", "H89": "Ge5 1.55", "Ga91": "C92 2.02"}, "loewdin_charges_e": {"Ge5": 0.11, "H89": -0.02, "Ga91": 0.27, "mean of all atoms": 0.03}, "gap_eV": {"r²SCAN+rVV10": 1.32, "HSE06-D3(BJ)": 1.65}, "dipole_e_Å": -0.01}, {"state": "the saddle", "is": "a saddle", "energy_eV": 0.12, "lengths_Å": {"Ga91–Ge5": 3.45, "Ga91–H89": 1.68, "Ge5–H89": 1.97}, "angles_deg": {"H89–Ge5–Ga91": 17, "Ge5–H89–Ga91": 142}, "imaginary_wavenumber_per_cm": 191, "stiff_vibrations_per_cm": [1430, 1435, 3022, 3111, 3125], "bonded_neighbours_Å": {"Ge5": "H89 1.97, Ge17 2.47, Ge18 2.48, Ge14 2.48", "H89": "Ga91 1.68, Ge5 1.97", "Ga91": "H89 1.68, H88 1.88, C92 1.97"}, "loewdin_charges_e": {"Ge5": -0.05, "H89": -0.02, "Ga91": 0.52, "mean of all atoms": 0.03}, "gap_eV": {"r²SCAN+rVV10": 1.12, "HSE06-D3(BJ)": 1.47}, "dipole_e_Å": 0.34, "other_bonds_since_the_reactants": "H88–Ga91 formed"}, {"state": "the path's end", "is": "a minimum", "energy_eV": -1.52, "lengths_Å": {"Ga91–Ge5": 2.43, "Ga91–H89": 1.56, "Ge5–H89": 3.44}, "stiff_vibrations_per_cm": [1438, 1450, 1936, 3029, 3101, 3131], "bonded_neighbours_Å": {"Ge5": "Ga91 2.43, Ge17 2.44, Ge14 2.45, Ge18 2.45", "H89": "Ga91 1.56", "Ga91": "H89 1.56, C92 1.95, Ge5 2.43"}, "loewdin_charges_e": {"Ge5": -0.08, "H89": -0.1, "Ga91": 0.55, "mean of all atoms": 0.03}, "gap_eV": {"r²SCAN+rVV10": 1.31, "HSE06-D3(BJ)": 1.65}, "dipole_e_Å": 0.13}]}, "structures": {"about": "Positions in Å of the reacting groups and the atoms that hold them, with the vacuum along +z. The slab is periodic in its plane, so two bonded atoms may be printed a cell apart. The minima and saddles are r²SCAN+rVV10's.", "the path's start": "Ge5 2.01 5.74 18.10; Ge14 2.02 3.44 17.28; Ge17 0.01 6.93 17.37; Ge18 4.03 6.92 17.37; H88 4.16 9.31 19.64; H89 2.04 5.60 19.64; Ga91 2.50 7.80 20.62; C92 4.03 6.99 21.66; H93 3.80 5.96 21.97; H94 4.97 6.97 21.10; H95 4.19 7.58 22.57", "the saddle": "Ge5 2.01 5.77 18.43; Ge14 2.01 3.53 17.37; Ge17 0.08 6.89 17.36; Ge18 3.93 6.86 17.32; H88 3.87 9.29 19.57; H89 2.37 6.84 20.04; Ga91 3.53 7.85 20.73; C92 5.33 7.80 21.55; H93 5.47 6.87 22.10; H94 6.10 7.89 20.79; H95 5.42 8.64 22.24", "the path's end": "Ge5 2.00 5.77 18.18; Ge14 2.02 3.48 17.31; Ge17 0.02 6.91 17.31; Ge18 3.99 6.90 17.32; H88 4.01 9.21 19.64; H89 0.78 6.45 21.32; Ga91 1.96 5.73 20.61; C92 3.33 4.75 21.60; H93 3.03 3.70 21.65; H94 4.29 4.79 21.10; H95 3.42 5.12 22.62"}, "run_times": ["relaxations with the learned potential PET-MAD and D3(BJ) (90 atoms): 14 s on 8 vCPUs (Intel Xeon).", "search for the step's paths with the learned potential PET-MAD and D3(BJ) (95 atoms): 1,975 s on 16 vCPUs (AMD EPYC).", "r²SCAN+rVV10 relaxation in our DFT code, with the learned potential PET-MAD choosing the steps, 4 runs (90 to 95 atoms): 57 to 437 s each on 16 vCPUs (AMD EPYC, Intel Xeon).", "r²SCAN+rVV10 single point in our DFT code, with a search for lower electronic states, 7 runs (90 to 95 atoms): 137 to 699 s each on 16 vCPUs (AMD EPYC, AMD EPYC 9755, Intel Xeon).", "r²SCAN+rVV10 relaxation of a molecule in our DFT code, with the learned potential PET-MAD choosing the steps (5 atoms): 16 s on 8 vCPUs (AMD EPYC).", "r²SCAN+rVV10 single point of a molecule in our DFT code, with a search for lower electronic states (5 atoms): 24 s on 8 vCPUs (AMD EPYC).", "r²SCAN+rVV10 search for saddles and their ends in our DFT code, with the learned potential PET-MAD choosing the steps (95 atoms): 2,067 s on 16 vCPUs (Intel Xeon).", "rev-vdW-DF2 single point of a molecule in our DFT code, with a search for lower electronic states (5 atoms): 12 s on 8 vCPUs (AMD EPYC).", "RPBE single point of a molecule in our DFT code, with a search for lower electronic states (5 atoms): 10 s on 8 vCPUs (AMD EPYC).", "HSE06-D3(BJ) single point of a molecule in our DFT code, with a search for lower electronic states (5 atoms): 21 s on 8 vCPUs (AMD EPYC).", "rev-vdW-DF2 single point in our DFT code, with a search for lower electronic states (90 atoms): 99 s on 16 vCPUs (AMD EPYC).", "RPBE single point in our DFT code, with a search for lower electronic states (90 atoms): 69 s on 16 vCPUs (AMD EPYC).", "HSE06-D3(BJ) single point in our DFT code, with a search for lower electronic states (90 atoms): 29 s on one H200.", "rev-vdW-DF2 single points on 3 structures in our DFT code, with a search for lower electronic states (95 atoms): 426 s on 16 vCPUs (AMD EPYC).", "RPBE single points on 3 structures in our DFT code, with a search for lower electronic states (95 atoms): 860 s on 16 vCPUs (Intel Xeon).", "HSE06-D3(BJ) single points on 3 structures in our DFT code, with a search for lower electronic states (95 atoms): 88 s on one H100.", "r²SCAN+rVV10 force constants by finite differences in our DFT code, 4 runs (90 to 95 atoms): 369 to 1,941 s each on 16 vCPUs (AMD EPYC, Intel Xeon 6975P-C).", "r²SCAN+rVV10 force constants by finite differences in our DFT code (5 atoms): 164 s on 8 vCPUs (AMD EPYC 9755).", "single points of a molecule or a capped cluster in HSE06-D3(BJ), ωB97M-V, r²SCAN+rVV10, in a triple-zeta basis, in our DFT code, 5 runs (5 to 22 atoms): 6 to 65 s each on 8 vCPUs (AMD EPYC, Intel Xeon).", "CCSD(T) of a molecule or a capped cluster in a triple-zeta basis, with MP2 in a quadruple-zeta one, in our DFT code (17 atoms): 102 s on 16 vCPUs (Intel Xeon 6975P-C).", "CCSD(T) of a molecule or a capped cluster in a triple-zeta basis, with MP2 in a quadruple-zeta one, in our DFT code (5 atoms): 9 s on 8 vCPUs (AMD EPYC).", "CCSD(T) of a molecule or a capped cluster in a triple-zeta basis, with MP2 in a quadruple-zeta one, in our DFT code, 3 runs (22 atoms): 100 to 133 s each on 32 vCPUs (AMD EPYC, Intel Xeon)."]}